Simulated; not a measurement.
{"formula": "Pd2Zn3In", "space_group": "P6/mmm", "property": "electric field gradients and quadrupole couplings", "method": {"name": "r²SCAN", "program": "our DFT code", "known_error": "In our tests on 74 crystals, 83 quadrupole couplings of various elements lay typically 10% from the measured ones, and within 25% four times in five, though small ones can be far off."}, "notes": ["The gradients are for atoms at rest. Vzz is the tensor's principal value of largest size. A coupling is the size of eQVzz/h, for the isotope's tabulated quadrupole moment Q (Stone, IAEA, INDC(NDS)-0833, 2021).", "Spin–orbit coupling is left out, which can move the gradients at and beside In. In our tests it moved some heavy elements' by next to nothing, and Bi's in Bi₂Se₃ by over half.", "The gradient at Pd is what is left of large parts that cancel. In our repeats of gradients over 0.3 × 10²¹ V/m² that passed our other checks, our DFT code's and VASP's sizes differed by over a quarter at 3 of 36 sites of Pd and 12 of 55 of Pt."], "caution": "Some of these results are doubtful; see the notes after them.", "values": {"sites": {"Pd": {"Vzz_1e21_V_per_m2": 1.3, "asymmetry": 0.0, "isotope": "105Pd", "quadrupole_coupling_size_MHz": 20.7, "highest_NQR_line_MHz": 6.21}, "Zn": {"Vzz_1e21_V_per_m2": 8.34, "asymmetry": 0.04, "isotope": "67Zn", "quadrupole_coupling_size_MHz": 24.6, "highest_NQR_line_MHz": 7.38}, "In": {"Vzz_1e21_V_per_m2": 15.1, "asymmetry": 0.0, "Vzz_axis": "along c", "isotope": "115In", "quadrupole_coupling_size_MHz": 282, "highest_NQR_line_MHz": 46.9}}}, "structure": {"cell": {"a": 5.077, "c": 4.338}, "sites": [["Pd", "2c", "1/3", "2/3", 0], ["Zn", "3g", 0.5, 0, 0.5], ["In", "1a", 0, 0, 0]], "relaxed_in": "r²SCAN", "starting_structure": "a calculated one from the Alexandria database"}, "ground_state": {"method": "r²SCAN", "program": "our DFT code", "energy_above_hull_meV_per_atom": 100, "magnetic_order": "none"}, "notes_on_the_results": {"notes": ["By Löwdin's projections, In's p orbital along the axis of Vzz holds 0.85 electrons, and the two across it 0.94 each on average. These counts move charge from anions to cations, so they compare only between sites with like neighbours, and to about 0.03 electron. In our tests an imbalance of under 0.2 electron followed the gradient poorly.", "At Pd and Zn, a coarser mesh of k-points may change the gradient by up to a quarter, or by 0.04 × 10²¹ V/m² where it is small."]}, "run_times": {"this_property": ["Our DFT code, r²SCAN single point with electric field gradients, 2 runs (6 atoms): 17 s (2,535 k-points) and 29 s (4,864 k-points) on 4 vCPUs (AMD EPYC).", "Our DFT code, r²SCAN single point (6 atoms, 1,200 k-points): 13 s on 4 vCPUs (AMD EPYC).", "Together these used 3.9 vCPU-minutes."]}}